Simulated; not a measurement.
{"formula": "La3PtSi3", "space_group": "C2/m", "property": "electric field gradients and quadrupole couplings", "method": {"name": "r²SCAN", "program": "dft", "known_error": "These runs use the DFT code's usual PAW data, as the ground state did."}, "notes": ["The gradients are for atoms at rest. Vzz is the tensor's principal value of largest size. A coupling is the size of eQVzz/h, for the isotope's tabulated quadrupole moment Q (Stone, IAEA, INDC(NDS)-0833, 2021). A site's number counts its element's sites in the structure's order.", "Spin–orbit coupling is left out, which can move the gradients at and beside Pt. In our tests it moved some heavy elements' by next to nothing, and Bi's in Bi₂Se₃ by over half.", "We haven't compared a gradient at Pt with measurement, so the known error doesn't cover it.", "The gradients are those of the magnetic state, whose order, uneven filling of the orbitals or slight distortion can give a site a gradient or an asymmetry that the structure's symmetry forbids. Where it makes a site's atoms differ, the largest is given. An NQR line leaves out the hyperfine field of that order, which would split it.", "The remaining notes are on the crystal's structure and ground state.", "r²SCAN can give a metal moments that are too large, or that the real one lacks, and can choose the wrong order."], "caution": "Some of these results are doubtful; see the notes after them.", "structure": {"cell": {"a": 11.29, "b": 4.388, "c": 15.054, "beta": 113.86}, "sites": [["La", "4i", 0.0909, 0, 0.3974], ["La", "4i", 0.1012, 0, 0.924], ["La", "4i", 0.2722, 0, 0.2187], ["Pt", "4i", 0.207, 0, 0.6308], ["Si", "4i", 0.3907, 0, 0.4408], ["Si", "4i", 0.3977, 0, 0.9272], ["Si", "4i", 0.4297, 0, 0.7739]], "relaxed_in": "r²SCAN", "starting_structure": "a guess, made by putting other elements into a known structure and scaling its cell"}, "values": {"sites": {"La1": {"Vzz_1e21_V_per_m2": -7.14, "asymmetry": 0.25, "isotope": "139La", "quadrupole_coupling_size_MHz": 35.6, "highest_NQR_line_MHz": 7.58}, "La2": {"Vzz_1e21_V_per_m2": 5.56, "asymmetry": 0.44, "isotope": "139La", "quadrupole_coupling_size_MHz": 27.7, "highest_NQR_line_MHz": 5.82}, "La3": {"Vzz_1e21_V_per_m2": -8.69, "asymmetry": 0.08, "isotope": "139La", "quadrupole_coupling_size_MHz": 43.3, "highest_NQR_line_MHz": 9.26}, "Pt": {"Vzz_1e21_V_per_m2": 44.1, "asymmetry": 0.23, "Vzz_axis": "at 87° to its shortest bond (to Si)"}, "Si1": {"Vzz_1e21_V_per_m2": 1.23, "asymmetry": 0.18}, "Si2": {"Vzz_1e21_V_per_m2": 2.75, "asymmetry": 0.98}, "Si3": {"Vzz_1e21_V_per_m2": 3.35, "asymmetry": 0.02}}}, "ground_state": {"method": "r²SCAN", "program": "dft", "energy_above_hull_meV_per_atom": 21, "magnetic_order": "antiferromagnetic", "kind_of_order_is_decided_in_this_method": false}, "notes_on_the_results": {"notes": ["By Löwdin's projections in the DFT code, Pt's d orbitals hold 8.96 electrons, and dxy + dx²−y² − (dxz + dyz)/2 − dz² is −0.08, with z along the axis of Vzz. These counts move charge from anions to cations, so they compare only between sites with like neighbours, and to about 0.03 electron. A positive imbalance makes Vzz more positive, but uneven p orbitals, which aren't counted, often outweigh it.", "The gradient at Pt is what is left of large parts that cancel.", "At La1, La2, La3, Si1, Si2 and Si3, a coarser mesh of k-points may change the gradient by up to a quarter, or by 0.04 × 10²¹ V/m² where it is small.", "Where the asymmetry is near 1, Vzz's sign and axis say little.", "The remaining notes are on the crystal's structure and ground state.", "The crystal's relaxation moved far from the starting structure.", "The magnetic order is undecided, since the lowest states are too close to rank with confidence."]}, "run_times": {"this_property": ["r²SCAN single point with electric field gradients (28 atoms, 144 k-points, spin-polarised): 3.5 min on 16 vCPUs (Intel Xeon).", "r²SCAN single point with electric field gradients on a coarser k-mesh as a check (28 atoms, 80 k-points, spin-polarised): 57 s on 16 vCPUs (Intel Xeon).", "r²SCAN single point (28 atoms, 144 k-points, spin-polarised): 1.9 min on 16 vCPUs (AMD EPYC).", "Together these used 1.7 vCPU-hours."]}}